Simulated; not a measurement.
{"step": "CCHCHCC* → CCHCHC* + C*", "face": "Ir(211)", "about": "Part of a network of reactions for the thermal atomic layer deposition of Ir on itself. The slab was cut from the crystal at rev-vdW-DF2's lattice (a = 3.859 Å), and is 8.5 Å thick, with its lowest 50% of atoms held. It has (111) terraces three atoms wide, between (100) steps. In rev-vdW-DF2's tests of this slab with Cl, CO and an adatom, a finer k-mesh than the energies' moved an energy of adsorption by up to 0.008 eV (0.4%), a wider cell (where the site was the same) by 0.009 eV (0.5%), and more held layers by 0.02 eV (1.2%), where the percentages are of those energies' mean size.", "method": "Plane-wave PAW DFT in our DFT code. rev-vdW-DF2 made the structures and vibrations, from starts that learned potentials proposed, and r²SCAN+rVV10, optB88-vdW and RPBE are single points on those structures. optB88-vdW is close kin to rev-vdW-DF2, so their agreement shows little, and RPBE has no dispersion, so it binds large fragments too weakly. A star marks what is adsorbed. Each fragment is alone in its cell on a clean face, where a film that grows is crowded and rough. Energies are electronic, with no zero-point energy unless they say so. The slab is Ir72, with its lowest 36 atoms held, in a cell of 1.09 nm² by 25 Å, with a dipole correction. Its k-mesh is 2×2 shifted for structures and 3×3 shifted for energies, which are extrapolated from a Gaussian smearing of 0.2 eV. Each energy had a search for lower electronic states. rev-vdW-DF2's also tested for a magnet, and the other methods have spin only where it found one. Wavenumbers are with the slab held still, so by the reduced mass the stretch of a bond to one of its atoms is too low, by up to about half where that atom is much the lighter. Reactants and products are each at their lowest found, and apart, from runs that aren't among those timed here. Atoms count as bonded within 1.22 times the sum of their covalent radii plus 0.1 Å, and hollows of different stacking aren't told apart.", "search": "The learned potential PET-MAD began 18 scans and 40 guesses with the bonds half made, and refined the lowest, which it also tried at 24 other places. Another learned potential climbed from 32 copies of the lowest tops. DFT tried 3 of the lowest paths, and a lower one may exist. Moves between sites and conformers are taken to be faster than the step. One calculator jumped between all these structures, which is the likely cause of any warning on its trajectory's energy.", "known_errors": ["Against 15 barriers of small molecules on Ru, Rh, Ir and NiAl, derived from measurements (three are those of functionals that match molecular beams, one of them RPBE), the mean absolute error was 0.41 eV (46% of the mean size) in rev-vdW-DF2, 0.50 (55%) in r²SCAN+rVV10, 0.35 (39%) in optB88-vdW and 0.16 (18%) in RPBE. On average rev-vdW-DF2 put the 7 from the gas 0.56 eV (77%) too low, the 5 splittings on the surface 0.29 eV (31%) too low and the 3 recombinations 0.28 eV (22%) too high. In rev-vdW-DF2, 29 differences between them of over 0.2 eV (0.87 on average) were 58% off, and 86% had the right sign. So rev-vdW-DF2 missed our pass mark (0.2 eV and 25%, with differences under 50% off and 85% right in sign). RPBE met it. Trends between faces are barely tested. No measured case had a halogen, a precursor or a large ligand, or was on Mo or a silicide.", "A random 162 steps were searched again on PET-MAD alone, about three times as hard and from another seed. In rev-vdW-DF2 its top was over 0.1 eV lower (about 14% of a typical barrier) in 24, and that much higher in 11. Only 10 of the lower ones were converged saddles that lead to the products, and those were at most 0.5 eV lower.", "As a test of the program alone, VASP made r²SCAN+rVV10 single points on the same structures for 1099 steps of smaller fragments without spin. Its barriers differed from our DFT code's by a mean 0.004 eV (0.6% of their mean size), and by at most 0.03."], "outcome": "The top is a saddle that was converged on DFT's forces, with a negative curvature along its mode. DFT relaxations from its two sides gave the structures before and after it. Those could stop at 0.05 eV/Å, so either may be a shelf and no true minimum.", "top_above_the_reactants_eV": {"rev-vdW-DF2": 1.28, "r²SCAN+rVV10": 1.35, "optB88-vdW": 1.14, "RPBE": 1.12, "range": "0.23 eV, 19% of their mean size (0.21 eV without RPBE)"}, "reaction_energy_eV": {"rev-vdW-DF2": -0.04, "r²SCAN+rVV10": -0.12, "optB88-vdW": -0.05, "RPBE": -0.05, "range": "0.08 eV, of values near zero (0.08 eV without RPBE)", "signs": "agree"}, "rates": {"about": "By transition-state theory, at kT/h over the highest in free energy of the top and the two sides, with no tunnelling, diffusion or count of equivalent paths. Where two fragments meet, a constant is per site, and is to be multiplied by both coverages. The adsorbate's atoms vibrate harmonically on a rigid slab, with imaginary modes and those under 50 cm⁻¹ raised to that, which understates the entropy of what is loosely bound.", "°C": [200, 300, 400], "forward": {"rev-vdW-DF2_zero_point_change_to_the_top_eV": -0.08, "rev-vdW-DF2_prefactor_over_the_top_at_300_°C_per_s": "2.0e+13", "log10_rate_constant_per_s": {"rev-vdW-DF2": [0.4, 2.7, 4.4], "r²SCAN+rVV10": [-0.3, 2.1, 3.8], "optB88-vdW": [1.9, 4.0, 5.4], "RPBE": [2.1, 4.1, 5.5], "range": [2.4, 2.0, 1.7], "range_without_RPBE": [2.2, 1.9, 1.6]}}, "backward": {"rev-vdW-DF2_zero_point_change_to_the_top_eV": -0.04, "rev-vdW-DF2_prefactor_over_the_top_at_300_°C_per_s": "1.6e+13", "log10_rate_constant_per_s": {"rev-vdW-DF2": [-0.5, 1.9, 3.7], "r²SCAN+rVV10": [-2.1, 0.6, 2.5], "optB88-vdW": [0.8, 3.0, 4.6], "RPBE": [1.1, 3.3, 4.8], "range": [3.2, 2.7, 2.3], "range_without_RPBE": [2.9, 2.4, 2.1]}}}, "in_rev-vdW-DF2": {"apart": {"CCHCHCC*": "C to 3 Ir (×2); C to 2 Ir; C to 1 Ir (×2)", "C*": "C to 3 Ir", "CCHCHC*": "C to 3 Ir (×2); C to 1 Ir (×2)"}, "along_the_path": {"before": {"eV_against_the_top_on_the_structures_mesh": -1.04, "parting_C1–C2_Å": 1.46, "bonded": "C to 3 Ir; C to 2 Ir (×2)"}, "top": {"eV_against_the_top_on_the_structures_mesh": 0.0, "parting_C1–C2_Å": 2.39, "bonded": "C to 3 Ir; C to 2 Ir (×2)"}, "after": {"eV_against_the_top_on_the_structures_mesh": -0.04, "parting_C1–C2_Å": 3.03, "bonded": "C to 3 Ir; C to 2 Ir (×2)"}}, "at_the_top": {"bonds_to_the_slab_Å": {"C1–Ir(s)": [1.92, 1.98, 1.98], "C2–Ir(s)": [1.96, 2.02], "C7–Ir(s)": [1.95, 2.02]}, "own_bonds_Å": {"C2–C3": 1.42, "C3–H4": 1.09, "C3–C5": 1.41, "C5–H6": 1.09, "C5–C7": 1.41}, "bader_charge_e": -0.91, "bader_charges_e": {"C1": -0.43, "C2": -0.32, "C3": 0.03, "H4": 0.07, "C5": 0.02, "H6": 0.06, "C7": -0.34}, "work_function_eV": {"clean": 5.53, "with_it": 5.13}, "d_band_centre_of_the_bonded_atoms_when_clean_eV": -2.07, "largest_move_of_a_slab_atom_Å": 0.17, "wavenumbers_cm-1": "31i 142 263 291 441 463 464 475 506 542 563 727 771 864 1054 1138 1157 1307 1371 3058 3074", "structure_Å": "C1 0.00 0.00 -0.01; C2 -1.24 -1.58 1.30; C3 -0.33 -1.44 2.38; H4 -0.44 -0.66 3.14; C5 0.72 -2.38 2.41; H6 1.48 -2.37 3.20; C7 0.75 -3.30 1.35; Ir(s) 0.79 -1.25 -1.32; Ir(s) -1.41 0.54 -1.28; Ir(s) 1.15 1.43 -0.57; Ir(s) -2.79 -1.28 0.14; Ir(s) -0.75 -3.06 0.02; Ir(s) 1.43 -4.64 0.12"}}, "run_times": ["a search for a fragment's poses with the learned potential PET-MAD (79 atoms): 472 s on 16 vCPUs (AMD EPYC).", "a search for a step's saddles with the learned potential PET-MAD (79 atoms): 603 s on 16 vCPUs (Intel Xeon).", "rev-vdW-DF2 search for a saddle and its ends in our DFT code, with the learned potential PET-MAD choosing the steps, 2 runs (79 atoms): 350 to 1,221 s each on 16 vCPUs (AMD EPYC, Intel Xeon).", "rev-vdW-DF2 relaxation of a slab in our DFT code (72 atoms): 37 s on 16 vCPUs (AMD EPYC).", "rev-vdW-DF2 single point on a slab in our DFT code, with a search for lower electronic states, 3 runs (72 to 79 atoms): 23 to 835 s each on 16 vCPUs (AMD EPYC, Intel Xeon).", "r²SCAN+rVV10 single point on a slab in our DFT code, with a search for lower electronic states, 2 runs (72 to 79 atoms): 120 to 196 s each on 16 vCPUs (AMD EPYC).", "optB88-vdW single point on a slab in our DFT code, with a search for lower electronic states, 2 runs (72 to 79 atoms): 48 to 58 s each on 16 vCPUs (AMD EPYC).", "RPBE single point on a slab in our DFT code, with a search for lower electronic states, 2 runs (72 to 79 atoms): 37 to 92 s each on 16 vCPUs (AMD EPYC, Intel Xeon).", "searches for saddles and their ends with a learned potential, and not DFT (79 atoms): 25 s on one shared H100.", "rev-vdW-DF2 force constants of an adsorbate by finite differences in our DFT code, 2 runs (79 atoms): 385 to 445 s each on 16 vCPUs (AMD EPYC)."]}